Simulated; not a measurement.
{"formula": "Sr2AgAl7", "space_group": "P4mm", "property": "optical response and colour of a metal", "method": {"name": "r²SCAN", "program": "dft", "known_error": "In our tests on 21 metals, its reflectance near 633 nm missed the measured one by 4 percentage points in the median, but by 19 to 28 in copper, TiN and AuAl₂, and in an earlier test by 38 in VN."}, "notes": ["The spectrum is that of independent particles, without local fields or spin–orbit coupling. The free electrons' damping isn't calculated, but taken as 0.1 eV. The transitions between bands are smeared by 0.1 eV, and their lifetimes, which would smooth peaks and dips, are left out.", "A reflectance is a flat surface's at normal incidence, and the colour is that of its mirror reflection in daylight. They and ε are means over polarisations. The film is free-standing and has that mean ε, and the sunlight is AM1.5G. The sphere is far smaller than the wavelength, and a value for a range is a mean over photon energy.", "The lowest plasmon is taken as the first energy at which ε₁ rises through zero with an ε₂ under 2, or under 5 if that zero is sharp. The strongest peak of energy loss can lie far higher. Over 8 eV ε₁ often grazes zero, so the plasmon can be many eV wide, and another zero could have counted. Its energy hasn't been tested against measurement."], "caution": "The crystal's structure or ground state is in some doubt; see the notes after the results.", "values": {"unscreened_plasma_energy_of_free_electrons_eV": 3.98, "least_unscreened_plasma_energy_over_polarisations_eV": 1.42, "polarisation_of_plasmon_and_onset": "across c", "lowest_plasmon_eV": 12.71, "interband_onset_eV": null, "reflectance_percent": {"450 nm": 61, "550 nm": 59, "633 nm": 61, "650 nm": 61}, "permittivity_at_633_nm": {"ε1": -1.5, "ε2": 30}, "interband_ε2": {"0.5 eV": 46, "0.75 eV": 37, "1 eV": 26, "1.25 eV": 21, "1.5 eV": 24, "2 eV": 29, "3 eV": 20, "5 eV": 4.0}, "plasmonic_quality_−ε1/ε2_at_633_nm": 0.05, "colour_CIELAB": {"L*": 82, "a*": 2, "b*": -1, "C*": 2}, "sunlight_absorbed_by_an_opaque_piece_percent": 40, "daylight_through_a_10_nm_film_percent": 17, "width_of_hyperbolic_range_eV": 0.01, "absorption_of_a_small_sphere_in_water_um2_per_um3": {"400 to 700 nm": 11, "700 to 1350 nm": 4.6}, "mean_interband_ε2_from_800_to_2500_nm": 30}, "structure": {"cell": {"a": 4.331, "c": 11.661}, "sites": [["Sr", "1a", 0, 0, 0], ["Sr", "1b", 0.5, 0.5, 0.4996], ["Ag", "1a", 0, 0, 0.3835], ["Al", "1a", 0, 0, 0.6098], ["Al", "1b", 0.5, 0.5, 0.1126], ["Al", "1b", 0.5, 0.5, 0.8855], ["Al", "2c", 0.5, 0, 0.2494], ["Al", "2c", 0.5, 0, 0.7492]], "relaxed_in": "r²SCAN", "starting_structure": "a guess, made by putting other elements into another crystal's structure, and relaxing or resizing it with learned potentials"}, "ground_state": {"method": "r²SCAN", "program": "dft", "energy_above_hull_meV_per_atom": 0, "magnetic_order": "none"}, "notes_on_the_results": {"notes": ["The free electrons' plasma energy is 3.98 eV (4.8 across c and 1.4 along c). The plasmon is given for light polarised across c, where the crystal conducts best. That polarisation's ε₁ first rises through zero at 1.27 eV, but with an ε₂ of 20 that is too damped to count as a plasmon. The lowest zero that is sharp, or has little loss, is the plasmon at 12.71 eV.", "Up to 8 eV, the mean ε₂ of the transitions between bands has a local peak of 34 at 1.8 eV. For light polarised across c, the ε₂ of the transitions between bands is already over 1 at 0.3 eV, the lowest energy that is looked at, so no onset is given. A clear window, in which it stays under 1 just above the plasmon, is looked for only where the plasmon lies under 5 eV.", "At 633 nm, by axis, ε is −4.3 + 31i across c and 4.0 + 29i along c. Depending on the polarisation, it reflects 63% across c and 57% along c, a contrast of 6 points.", "Between 0.5 and 5 eV, a small sphere of it in water absorbs with its most prominent peak at 1.28 eV, where its cross-section for each volume is 5.5 μm² per μm³ and ε is 0.80 + 19i for the polarisation that absorbs most. By 5 eV that cross-section has risen further, to 106. The sphere's plasmon needs ε₁ near −3.5 and a small ε₂.", "From 0.3 eV, the lowest energy that is looked at, to 1.26 eV, ε₁ is negative for one polarisation and positive for another, and that is the widest of several such stretches. But to count as hyperbolic it has to be larger in size than ε₂ in both, and no such range is 0.05 eV wide. Within that stretch it comes nearest at 0.43 eV, where ε is −77 + 74i across c and 34 + 32i along c.", "The remaining notes are on the crystal's structure and ground state.", "Learned potentials relaxed some other structures of this formula and put them higher, and DFT didn't calculate them, so one may still be lower."]}, "run_times": {"this_property": ["r²SCAN single point with independent-particle optics (10 atoms, 294 k-points, 147-point k-mesh for the optics, 104 bands, k·p interpolation between the k-points): 68 s on 4 vCPUs (Intel Xeon)."]}}